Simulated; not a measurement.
{"formula": "Sr3Ag2Fe2O5Se2", "space_group": "I4/mmm", "property": "magnetic ordering temperature, exchange couplings and magnons", "method": {"name": "r²SCAN fit to collinear orders' energies, with a classical Monte Carlo", "program": "The DFT code and UppASD 6.0.2", "known_error": "On insulators in our tests, it came within a quarter of the measured ordering temperature for 8 of 17, and was mostly too high."}, "notes": ["Those differ slightly, which adds to the error of any difference between the runs, and can by itself fail a check.", "The couplings are from the energies of collinear orders, with the relaxed crystal held. 13 runs were made, in cells of up to 28 atoms. The k-meshes have 20 to 49 points.", "The Curie–Weiss temperature is much rougher than an ordering temperature, and can have the wrong sign where couplings compete.", "A coupling's neighbours are the number of such pairs that an atom of its first site has, on average.", "With the same couplings, quantum spins S would have mean-field and Curie–Weiss temperatures (S + 1)/S times as large as these classical ones.", "For Cr, Mn, Fe and Ni, r²SCAN's couplings are about 1.2 to 2.2 times too strong (judging by Alaei et al., arXiv:2504.15764). Classical spins order too low, which partly hides that in the temperature.", "The remaining notes are on the crystal's structure and ground state.", "r²SCAN can choose the wrong magnetic order, or give one to a crystal that really has none."], "caution": "Some of these results are doubtful; see the notes after them.", "values": {"neel_temperature_K": 567, "mean_field_temperature_K": 1330, "curie_weiss_temperature_K": -1570, "model_keeps_the_order": true, "magnon_bandwidth_meV": 140, "fastest_magnon_speed_km_per_s": 48, "mean_spins_with_what_they_induce_μB": {"Fe": 4.8}, "chief_couplings": [{"pair": "Fe–Fe", "distance_Å": 3.72, "neighbours": 1, "spins": "opposed", "J_meV": -140.7}, {"pair": "Fe–Fe", "distance_Å": 3.99, "neighbours": 4, "spins": "opposed", "J_meV": -58.6}, {"pair": "Fe–Fe", "distance_Å": 5.45, "neighbours": 4, "spins": "parallel", "J_meV": -4.9}, {"pair": "Fe–Fe", "distance_Å": 5.64, "neighbours": 4, "spins": "parallel", "J_meV": -2.7}]}, "structure": {"cell": {"a": 3.986, "c": 28.394}, "sites": [["Ag", "4d", 0, 0.5, 0.25], ["Sr", "2a", 0, 0, 0], ["Sr", "4e", 0, 0, 0.1296], ["Fe", "4e", 0, 0, 0.4345], ["O", "2b", 0, 0, 0.5], ["O", "8g", 0, 0.5, 0.074], ["Se", "4e", 0, 0, 0.3178]], "relaxed_in": "r²SCAN", "starting_structure": "a calculated one from the Open Quantum Materials Database"}, "ground_state": {"method": "r²SCAN", "program": "dft", "energy_above_hull_meV_per_atom": 0, "magnetic_order": "antiferromagnetic"}, "notes_on_the_results": {"notes": ["They are fitted to E = −Σ J e·e over pairs of unit vectors, so a positive J favours parallel spins. There are 6 couplings, out to 10.9 Å, which take in those of longer bonds. Of the couplings, 2 are too small to tell from none, and taken as none. The fit misses the energies by 2.4 meV per spin, where those energies span 380 meV per spin.", "All of one atom's couplings add up to: Fe +345 meV. In such a sum each counts as positive where it favours this order. In the model, parallel spins lie 375 meV per spin above this order, with the structure held.", "In the model this order is stable against every small turn, so no spiral, canting or other order lies lower.", "In one direction its order has next to no stiffness, since its layers or chains are hardly coupled or since couplings cancel, and a lone layer or chain of such spins never quite orders. So the Monte Carlo's figure is only an estimate: the temperature at which the order spreads across the finite sample that was simulated, or across one of its layers. Whether and where the real crystal orders would depend on its anisotropy and on quantum fluctuations, which are left out.", "The magnons are from linear spin-wave theory without anisotropy. The long waves' speed in the slowest direction couldn't be settled.", "The remaining notes are on the crystal's structure and ground state.", "Without a U, the gap in r²SCAN of a compound with moments on an open d shell can be several times too narrow."]}, "run_times": {"this_property": ["r²SCAN single point, 7 runs (spin-polarised): from 25 s (14 atoms, 49 k-points) to 73 s (28 atoms, 20 k-points) on 4 vCPUs (AMD EPYC), summing to 6.1 min.", "r²SCAN single point, 4 runs (28 atoms, 36 k-points, spin-polarised): 21 to 30 s each on 16 vCPUs (AMD EPYC), summing to 94 s.", "r²SCAN single point, 2 runs (spin-polarised): 30 s (14 atoms, 49 k-points) and 84 s (28 atoms, 20 k-points) on 4 vCPUs (AMD EPYC).", "UppASD, classical Heisenberg Monte Carlo temperature scan with the model's ground state and spin waves (4 spins and 26 couplings per cell, supercells of some thousands of spins): 45 s on 16 vCPUs (Intel Xeon).", "Together these used 69 vCPU-minutes."]}}